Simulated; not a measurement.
{"formula": "Mn3Co", "space_group": "P4/mmm", "property": "optical response and colour of a metal", "method": {"name": "r²SCAN", "program": "dft", "known_error": "In our tests on 21 metals, its reflectance near 633 nm missed the measured one by 4 percentage points in the median, but by 19 to 28 in copper, TiN and AuAl₂, and in an earlier test by 38 in VN."}, "notes": ["The spectrum is that of independent particles, without local fields or spin–orbit coupling. The free electrons' damping isn't calculated, but taken as 0.1 eV. The transitions between bands are smeared by 0.1 eV, and their lifetimes, which would smooth peaks and dips, are left out.", "A reflectance is a flat surface's at normal incidence, and the colour is that of its mirror reflection in daylight. They and ε are means over polarisations. The film is free-standing and has that mean ε, and the sunlight is AM1.5G. The sphere is far smaller than the wavelength, and a value for a range is a mean over photon energy.", "These are the figures of the magnetic order that is given, and can change much with that order. The plasma energy and colour can be far off if the moments are false.", "The lowest plasmon is taken as the first energy at which ε₁ rises through zero with an ε₂ under 2, or under 5 if that zero is sharp. The strongest peak of energy loss can lie far higher. Over 8 eV ε₁ often grazes zero, so the plasmon can be many eV wide, and another zero could have counted. Its energy hasn't been tested against measurement.", "The remaining notes are on the crystal's structure and ground state.", "r²SCAN puts the magnetic metals Cr, Fe and Co too low in energy beside many of their compounds, so one that has been made can seem unstable, most of all where that element is among its competing phases.", "r²SCAN can give a metal moments that are too large, or that the real one lacks, and can choose the wrong order.", "r²SCAN's large moments on Mn made several metals' volumes over 5% too large in our tests."], "caution": "The crystal's structure or ground state is in some doubt; see the notes after the results.", "values": {"unscreened_plasma_energy_of_free_electrons_eV": 4.41, "least_unscreened_plasma_energy_over_polarisations_eV": 3.9, "polarisation_of_plasmon_and_onset": "across c", "lowest_plasmon_eV": 14.97, "interband_onset_eV": null, "reflectance_percent": {"450 nm": 53, "550 nm": 49, "633 nm": 49, "650 nm": 49}, "permittivity_at_633_nm": {"ε1": 8.8, "ε2": 20}, "interband_ε2": {"0.5 eV": 19, "0.75 eV": 26, "1 eV": 17, "1.25 eV": 16, "1.5 eV": 21, "2 eV": 20, "3 eV": 21, "5 eV": 7.4}, "colour_CIELAB": {"L*": 76, "a*": 1, "b*": -3, "C*": 3}, "sunlight_absorbed_by_an_opaque_piece_percent": 48, "daylight_through_a_10_nm_film_percent": 21, "width_of_hyperbolic_range_eV": 0.0, "absorption_of_a_small_sphere_in_water_um2_per_um3": {"400 to 700 nm": 10, "700 to 1350 nm": 5.7}, "mean_interband_ε2_from_800_to_2500_nm": 19}, "structure": {"cell": {"a": 3.004, "c": 5.797}, "sites": [["Mn", "1a", 0, 0, 0], ["Mn", "2h", 0.5, 0.5, 0.2652], ["Co", "1b", 0, 0, 0.5]], "relaxed_in": "r²SCAN", "starting_structure": "a guess, made by putting other elements into another crystal's structure, and relaxing or resizing it with learned potentials"}, "ground_state": {"method": "r²SCAN", "program": "dft", "energy_above_hull_meV_per_atom": 5, "magnetic_order": "ferrimagnetic"}, "notes_on_the_results": {"notes": ["The free electrons' plasma energy is 4.41 eV (4.6 across c and 3.9 along c). The plasmon is given for light polarised across c, where the crystal conducts best. That polarisation's ε₁ first rises through zero at 1.14 eV, but with an ε₂ of 16 that is too damped to count as a plasmon. The lowest zero that is sharp, or has little loss, is the plasmon at 14.97 eV.", "Up to 8 eV, the mean ε₂ of the transitions between bands has local peaks of 27 at 0.7 eV and 22 at 2.7 eV. For light polarised across c, the ε₂ of the transitions between bands is already over 1 at 0.3 eV, the lowest energy that is looked at, so no onset is given. A clear window, in which it stays under 1 just above the plasmon, is looked for only where the plasmon lies under 5 eV.", "At 633 nm, depending on the polarisation, it reflects 50% across c and 47% along c, a contrast of 3 points.", "Between 0.5 and 5 eV, a small sphere of it in water absorbs with its most prominent peak at 1.20 eV, where its cross-section for each volume is 6.3 μm² per μm³ and ε is 2.3 + 15i for the polarisation that absorbs most. By 5 eV that cross-section has risen further, to 71. The sphere's plasmon needs ε₁ near −3.5 and a small ε₂.", "From 2.95 eV to 3.30 eV, ε₁ is negative for one polarisation and positive for another, and that is the widest of several such stretches. But to count as hyperbolic it has to be larger in size than ε₂ in both, and no such range is 0.05 eV wide. Within that stretch it comes nearest at 3.16 eV, where ε is 2.4 + 19i across c and −7.3 + 22i along c.", "The remaining notes are on the crystal's structure and ground state.", "The crystal's relaxation moved far from the starting structure.", "The crystal's relaxation began in space group Pmmm with 4 atoms in the primitive cell, and ended within 0.03 Å of the higher symmetry of space group P4/mmm."]}, "run_times": {"this_property": ["r²SCAN single point with independent-particle optics (4 atoms, 3,872 k-points, 38 empty bands, spin-polarised): 46 min on 4 vCPUs (AMD EPYC)."]}}